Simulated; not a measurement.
{"formula": "C6H4Cl4GaNSTe", "space_group": "P-1", "property": "spin–orbit splittings at the band edges", "method": {"name": "r²SCAN with spin–orbit coupling", "program": "dft", "known_error": "In our tests on 11 semiconductors with no atom heavier than tellurium, r²SCAN's split-off energies were typically 5% under the measured ones (in Carrier and Wei, arXiv:cond-mat/0403409), while its gaps are usually too narrow, and its spin splittings have had only one test against measurement (Sakano et al., arXiv:1205.3005)."}, "notes": ["The bands, and so the gap, were made self-consistent with spin–orbit coupling, with no atom moved.", "The crystal has an inversion, which with time reversal keeps every level twofold, so no band's spins are split.", "Coordinates of k are in the reciprocal axes of the conventional cell.", "The remaining notes are on the crystal's structure and ground state.", "Without spin–orbit coupling, a narrow gap in r²SCAN+rVV10 of a compound of Sb, Te, Hg or Tl can be too wide as well as too narrow."], "values": {"r²SCAN_gap_without_the_coupling_eV": 1.11, "r²SCAN_gap_with_the_coupling_eV": 1.1, "valence_top_at": "near k = (0.5, 0.25, −0.25)", "conduction_bottom_at": "zone-boundary point k = (0, 0.5, 0)", "valence_spin_splitting_meV": 0, "valence_spin_splitting_coefficient_α_eV_Å": 0, "conduction_spin_splitting_meV": 0, "conduction_spin_splitting_coefficient_α_eV_Å": 0}, "structure": {"cell": {"a": 7.654, "b": 9.583, "c": 9.463, "alpha": 116.1, "beta": 97.47, "gamma": 94.62}, "sites": [["N", "2i", 0.0652, 0.1291, 0.1265], ["H", "2i", 0.0211, 0.6, 0.8453], ["H", "2i", 0.0921, 0.6553, 0.389], ["H", "2i", 0.2994, 0.6724, 0.6215], ["H", "2i", 0.3929, 0.4351, 0.6274], ["Ga", "2i", 0.3818, 0.2089, 0.8525], ["C", "2i", 0.0691, 0.4074, 0.2566], ["C", "2i", 0.1226, 0.2674, 0.2536], ["C", "2i", 0.1328, 0.5488, 0.387], ["C", "2i", 0.242, 0.2791, 0.3915], ["C", "2i", 0.2505, 0.5584, 0.5202], ["C", "2i", 0.3037, 0.4264, 0.5241], ["Te", "2i", 0.1431, 0.937, 0.1207], ["S", "2i", 0.3079, 0.1116, 0.386], ["Cl", "2i", 0.1829, 0.3634, 0.873], ["Cl", "2i", 0.25, 0.9688, 0.691], ["Cl", "2i", 0.3938, 0.7338, 0.2454], ["Cl", "2i", 0.4971, 0.2301, 0.0858]], "relaxed_in": "r²SCAN+rVV10", "starting_structure": "a measured one from the Crystallography Open Database"}, "ground_state": {"method": "r²SCAN+rVV10", "program": "dft", "energy_above_hull_meV_per_atom": 239, "magnetic_order": "none"}, "notes_on_the_results": {"notes": ["Without the coupling, neither edge is a threefold level that lies clear of the other bands, so no split-off energy is given."]}, "run_times": {"this_property": ["r²SCAN single point, 2 runs (36 atoms): 15 s (18 k-points) and 48 s (80 k-points) on 16 vCPUs (Intel Xeon).", "r²SCAN single point with band energies, 3 runs (36 atoms, 18 k-points): from 9 s (bands at 30 k-points) to 19 s (bands at 77 k-points) on 16 vCPUs (AMD EPYC), summing to 38 s.", "r²SCAN+SOC single point with band energies (36 atoms, 18 k-points, with a search for the band edges over many further k-points): 56 s on 16 vCPUs (Intel Xeon).", "Together these used 42 vCPU-minutes."]}}